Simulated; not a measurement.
{"formula": "BaV2O6·H2O", "space_group": "P2_12_12_1", "property": "a first look at the mean thermal expansion and, from orthorhombic up, each axis's", "method": {"name": "quasi-harmonic phonons in a learned potential, starting from the crystal as relaxed in r²SCAN", "program": "the learned potential PET-OMAD", "settings": {"potential": "PET-OMAD"}, "run_in": "PET-OMAD", "by_quantity": ["bulk modulus: PET-OMAD, Reuss's bound at 300 K, on a structure that the potential relaxed and DFT didn't", "Grüneisen parameter: PET-OMAD, quasi-harmonic to first order, on a structure that the potential relaxed and DFT didn't, at 300 K", "heat capacity: PET-OMAD, quasi-harmonic to first order, at constant pressure, on a structure that the potential relaxed and DFT didn't, at 300 K", "linear thermal expansion: PET-OMAD, quasi-harmonic to first order, on a structure that the potential relaxed and DFT didn't, at 300 K; a mean over directions"], "in_general": "The potential, not DFT, relaxes the crystal, whose phonons are calculated with it pulled and pushed. Grüneisen's relation gives the expansion, at the volume of 0 K. A potential's phonons can change erratically with strain. Which axis expands most is often wrong. The potential gives the forces and stresses. Our own scripts relax the crystal and take its compliance and force constants by finite differences, phonopy interpolates those, and the scripts sum over the modes.", "caveats": ["In our test PET-OMAD ranked the axes rightly for only 11 of 22 crystals. It leaves out electrons, spins, defects, melting and other changes of phase, and any anharmonicity beyond the modes' shift with strain.", "This first-order formula was chosen here over the full quasi-harmonic one because it matched measured expansions better, and this crystal may have been among those compared."]}, "caution": "Some of these results are doubtful; see the notes after them.", "structure": {"cell": {"a": 7.39, "b": 8.996, "c": 9.797}, "sites": [["Ba", "4a", 0.237, 0.1051, 0.4737], ["V", "4a", 0.0308, 0.7708, 0.6769], ["V", "4a", 0.2215, 0.4971, 0.4918], ["O", "4a", 0.0075, 0.2373, 0.6607], ["O", "4a", 0.0558, 0.5956, 0.5911], ["O", "4a", 0.1023, 0.3818, 0.3954], ["O", "4a", 0.1051, 0.8598, 0.3353], ["O", "4a", 0.1419, 0.6041, 0.0848], ["O", "4a", 0.1573, 0.3734, 0.8896], ["O", "4a", 0.2139, 0.8733, 0.6705], ["H", "4a", 0.0156, 0.8719, 0.2628], ["H", "4a", 0.152, 0.7599, 0.3258]], "relaxed_in": "r²SCAN", "starting_structure": "one from the Crystallography Open Database (Avtamonova et al., Izvestiya Akademii Nauk SSSR, Neorganicheskie Materialy, 1988), to which we added H by geometry"}, "values": {"mean_linear_thermal_expansion_at_300_K_by_a_learned_potential_in_10⁻⁶/K": 22.9, "mean_linear_thermal_expansion_from_300_to_1000_K_by_a_learned_potential_in_10⁻⁶/K": null, "mean_Grüneisen_parameter_at_300_K_by_a_learned_potential": 0.97, "thermal_pressure_coefficient_at_300_K_by_a_learned_potential_in_MPa/K": 2.0, "Reuss_bulk_modulus_at_300_K_by_a_learned_potential_in_GPa": "26.3 (and 30.8 at 0 K without vibrations)", "heat_capacity_at_constant_pressure_at_300_K_by_a_learned_potential_in_J/(K·mol_of_atoms)": 17.4, "thermal_expansion_along_a_at_300_K_by_a_learned_potential_in_10⁻⁶/K": 26.0, "thermal_expansion_along_b_at_300_K_by_a_learned_potential_in_10⁻⁶/K": 21.7, "thermal_expansion_along_c_at_300_K_by_a_learned_potential_in_10⁻⁶/K": 21.1}, "notes_on_the_results": {"notes": ["Thermal expansion, quasi-harmonic to first order, in the learned potential PET-OMAD, which learned PBEsol. The potential itself relaxed the crystal, to 13.53 Å³ per atom, and every value here is for that structure, which DFT didn't relax. The phonons are on a dense mesh, with the crystal pulled and pushed a little. The axes are those of its cell in P2_12_12_1, with a = 7.36, b = 8.96 and c = 9.84 Å. The values along them are very unsure: the length of our pulls alone can part two equivalent directions by 10 × 10⁻⁶/K, as it did when hcp Zr was treated as orthorhombic. In our test PET-OMAD ranked the axes rightly for only 11 of 22 crystals. It leaves out electrons, spins, defects, melting and other changes of phase, and any anharmonicity beyond the modes' shift with strain.", "At 300 K the mean linear coefficient is 22.9 × 10⁻⁶/K: 26.0 along a, 21.7 along b and 21.1 along c. The mean coefficient is 17.4 at 100 K, 21.5 at 200 K, 23.6 at 400 K, 24.1 at 500 K and 24.5 at 700 K. By 1000 K its length along an axis has changed by over 1.7%, beyond which this first-order theory isn't trusted. At face value, and if the crystal stays solid, it gives an average of 24.2 from 300 to 1000 K, which isn't counted as a result. The modes and the stiffness are kept as at 0 K, so a real crystal's coefficient usually rises further when hot.", "At 300 K the coefficient is the mean Grüneisen parameter, 0.97, times the heat capacity, 2.07 J/(K cm³), over three times the bulk modulus, 29.1 GPa by Reuss's bound, all at the volume that zero-point motion gives at 0 K. The first two multiply to the thermal pressure coefficient, by which the pressure rises at fixed volume: 2.00 MPa/K.", "The lowest third of the modes, at 109 cm⁻¹ on average and with 56% of their kinetic energy on O, have a Grüneisen parameter of 1.64, and add 18.5 × 10⁻⁶/K to the mean coefficient. For the middle third (323 cm⁻¹, 78% on O) those are 0.43 and 4.1, and for the highest (1290 cm⁻¹, 47% on H) 0.09 and 0.3.", "If the cell were held, the thermal pressure would grow by 2.48 along a, 2.63 along b and 1.70 along c, in MPa/K. The compliances that turn that into strain, at the volume of 0 K, are S₁₁ = 24.5, S₂₂ = 18.9, S₃₃ = 40.8, S₁₂ = −5.97, S₁₃ = −11.2 and S₂₃ = −7.70 per TPa.", "Zero-point motion changes the static crystal's volume by +0.84%, and warming to 300 K by a further +1.56%. That takes the bulk modulus from the static crystal's 30.8 GPa to 26.3. The heat capacity at 300 K is 17.0 J/(K·mol of atoms) at constant volume, and 17.4 at constant pressure."], "on_the_method": {"caveats": ["The phonons are on a dense mesh, with the crystal pulled and pushed a little. The axes are those of its cell in P2_12_12_1, with a = 7.36, b = 8.96 and c = 9.84 Å. The values along them are very unsure: the length of our pulls alone can part two equivalent directions by 10 × 10⁻⁶/K, as it did when hcp Zr was treated as orthorhombic."]}}, "run_times": {"this_calculation": ["The learned potential PET-OMAD, relaxation (48 atoms): 20 s on 4 vCPUs (Intel Xeon).", "The learned potential PET-OMAD, relaxation, and quasi-harmonic phonons in supercells (48-atom unit cell): 11 min on 16 vCPUs (AMD EPYC).", "Together these used 3.1 vCPU-hours."]}}